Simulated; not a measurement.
{"formula": "TiAu6Al", "space_group": "C2/m", "property": "relaxed structure and formation energy", "method": {"name": "r²SCAN", "program": "our DFT code", "known_error": "On alloys and other crystals with few anions or none in our tests, it missed measured formation enthalpies by 0.05 eV per atom and volumes by 1.5% on average. Its competing phases and elements may have used any of our builds. Put on one zero, their energies agreed within 0.13 meV per atom in nine of ten, but about one magnetic run in fifty ended in another state."}, "notes": ["A learned potential took the relaxation's first steps, and DFT finished it. No distortion of lower symmetry was looked for, except any that an order of spins or orbitals brings, so the crystal may be unstable against one.", "The values with spin–orbit coupling rest on a further run, with no atom moved and the spins started along c. All the others leave it out. In our tests on six compounds, our DFT code and VASP differed by 0.01 eV per atom on average in the coupling's effect on the formation energy.", "The hull is built from a list of measured and predicted phases of these elements, in the same method. Most of those were relaxed by a learned potential and then loosely by DFT, which in a few left the potential's cell as it was.", "In our tests the cohesive energies of 22 transition metals missed by 0.4 eV per atom on average, and a compound carries its elements' errors in proportion.", "The states at the Fermi level are averaged over about 0.1 eV.", "A label such as Au1 counts that element's sites, in the structure's order.", "The formation energy is relative to ω-Ti (lower in r²SCAN than its usual form), fcc Au and fcc Al.", "Our list of phases has no other structure of this formula, so none was compared."], "caution": "Some of these results are doubtful; see the notes after them.", "values": {"formation_energy_eV_per_atom": -0.265, "energy_above_hull_meV_per_atom": 57, "cohesive_energy_eV_per_atom": 3.87, "band_gap_eV": 0.0, "states_at_fermi_level_per_eV_per_atom": 0.3, "unenhanced_sommerfeld_coefficient_mJ_per_K2_per_mol_of_atoms": 0.7, "density_g_per_cm3": 15.51, "volume_Å3_per_atom": 16.82, "magnetic_order": "antiferromagnetic", "kind_of_order_is_decided_in_this_method": false, "net_moment_μB_per_formula_unit": 0.0, "formation_energy_with_spin_orbit_eV_per_atom": -0.288, "band_gap_with_spin_orbit_eV": 0.0, "states_at_fermi_level_with_spin_orbit_per_eV_per_atom": 0.3, "dimensions_of_bonding": 3, "is_polar": false, "nearest_neighbours_Å": {"Au–Al": 2.7, "Ti–Au": 2.77}, "neighbours": {"Ti": "12 Au at 2.77 to 2.93 Å [cuboctahedron]", "Au1": "3 Al (1 at 2.70 and 2 at 3.02 Å), 1 Ti at 2.77 Å and 8 Au at 2.85 to 2.92 Å [cuboctahedron]", "Au2": "1 Al at 2.84 Å, 3 Ti (1 at 2.84 and 2 at 2.93 Å) and 8 Au at 2.85 to 2.91 Å [cuboctahedron]", "Au3": "2 Al at 2.84 Å, 8 Au at 2.85 to 2.92 Å and 2 Ti at 2.91 Å [cuboctahedron]", "Al": "12 Au (2 at 2.70, 6 at 2.84 and 4 at 3.02 Å) [cuboctahedron]"}, "shortest_distances_of_other_pairs_Å": {"Ti–Al": 3.91}, "lowest_mixture_of_other_formulas": [{"formula": "TiAu4Al", "space_group": "Cmmm", "share_of_atoms": 0.375, "formation_energy_eV_per_atom": -0.428, "structure_is_by_analogy": true}, {"formula": "Au4Al", "space_group": "P2_13", "share_of_atoms": 0.312, "formation_energy_eV_per_atom": -0.212, "structure_is_from": "the Materials Project"}, {"formula": "TiAu4", "space_group": "I4/m", "share_of_atoms": 0.312, "formation_energy_eV_per_atom": -0.305, "structure_is_from": "the Materials Project"}], "energy_above_that_mixture_meV_per_atom": 57}, "structure": {"cell": {"a": 9.032, "b": 4.208, "c": 7.822, "beta": 115.17}, "sites": [["Ti", "2a", 0, 0, 0], ["Au", "4i", 0.2342, 0, 0.3708], ["Au", "4i", 0.2512, 0, 0.8733], ["Au", "4i", 0.4944, 0, 0.2539], ["Al", "2c", 0, 0, 0.5]], "relaxed_in": "r²SCAN", "before_relaxation": {"source": "a calculated one from the Alexandria database", "space_group": "C2/m", "cell": {"a": 9.117, "b": 4.257, "c": 7.866, "beta": 114.96}, "sites": [["Ti", "2a", 0, 0, 0], ["Au", "4i", 0.2311, 0, 0.37], ["Au", "4i", 0.2528, 0, 0.8736], ["Au", "4i", 0.493, 0, 0.2561], ["Al", "2c", 0, 0, 0.5]]}}, "notes_on_the_results": {"notes": ["The magnetic order is undecided, since the lowest states are too close to rank with confidence. Only some starts reach its moments, and DFT often gives such a metal moments that the real one lacks, so this one's may not be real.", "Its electrons could fill whole bands, but these overlap the next by at least 0.89 eV."]}, "run_times": {"relaxation_and_ground_state": ["The learned potential PET-MAD, first guess at the structure, which DFT may not use (8 atoms): 14 s on 4 vCPUs (AMD EPYC).", "Our DFT code, r²SCAN single point, 8 runs (8 atoms): from 10 s (240 k-points, light settings) to 35 s (240 k-points, spin-polarised, light settings) on 4 vCPUs (AMD EPYC), summing to 2.4 min.", "Our DFT code, r²SCAN single point, 6 runs: from 9 s (8 atoms, 720 k-points) to 51 s (16 atoms, 360 k-points, spin-polarised) on 16 vCPUs (AMD EPYC), summing to 2.1 min.", "Our DFT code, r²SCAN relaxation, 4 runs (8 atoms, 288 k-points, spin-polarised): from 20 s (4 steps) to 33 s (6 steps) on 16 vCPUs (AMD EPYC), summing to 1.7 min.", "Our DFT code, r²SCAN single point with band energies (16 atoms, 360 k-points, bands at 466 k-points, spin-polarised): 2.7 min on 16 vCPUs (AMD EPYC).", "Our DFT code, r²SCAN single point with density of states (16 atoms, 72 k-points, 576-point k-mesh for the density of states, spin-polarised): 58 s on 16 vCPUs (AMD EPYC).", "Our DFT code, r²SCAN+SOC single point with density of states (16 atoms, 72 k-points, 576-point k-mesh for the density of states): 3.7 min on 16 vCPUs (AMD EPYC).", "Together these used 3.2 vCPU-hours."]}}